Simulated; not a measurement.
{"formula": "Fr2Mg3H8", "space_group": "C2/m", "property": "spin–orbit splittings at the band edges", "method": {"name": "r²SCAN with spin–orbit coupling", "program": "dft", "known_error": "In our tests on 11 semiconductors with no atom heavier than tellurium, r²SCAN's split-off energies were typically 5% under the measured ones (in Carrier and Wei, arXiv:cond-mat/0403409), while its gaps are usually too narrow, and its spin splittings have had only one test against measurement (Sakano et al., arXiv:1205.3005)."}, "notes": ["The bands, and so the gap, were made self-consistent with spin–orbit coupling, with no atom moved.", "The crystal has an inversion, which with time reversal keeps every level twofold, so no band's spins are split.", "Coordinates of k are in the reciprocal axes of the conventional cell.", "The remaining notes are on the crystal's structure and ground state.", "Nearly all the compounds of Fr from which the hull is built are copies of like elements' compounds, so a missing competing phase is likelier than usual.", "The gap in r²SCAN is typically 20 to 30% too narrow, by our tests."], "structure": {"cell": {"a": 14.236, "b": 6.315, "c": 5.327, "beta": 109.19}, "sites": [["Fr", "4i", 0.2819, 0, 0.8193], ["Mg", "2a", 0, 0, 0], ["Mg", "4h", 0, 0.2565, 0.5], ["H", "4i", 0.0779, 0, 0.4007], ["H", "4i", 0.4105, 0, 0.4967], ["H", "8j", 0.0718, 0.2088, 0.8703]], "relaxed_in": "r²SCAN", "starting_structure": "a guess, made by putting other elements into another crystal's structure, with its cell estimated from like compounds, by learned potentials and a fit to DFT's volumes"}, "values": {"r²SCAN_gap_without_the_coupling_eV": 2.84, "r²SCAN_gap_with_the_coupling_eV": 2.83, "valence_top_at": "zone-boundary point k = (0.5, 0.5, −0.5)", "conduction_bottom_at": "Γ", "valence_spin_splitting_meV": 0, "valence_spin_splitting_coefficient_α_eV_Å": 0, "conduction_spin_splitting_meV": 0, "conduction_spin_splitting_coefficient_α_eV_Å": 0}, "ground_state": {"method": "r²SCAN", "program": "dft", "energy_above_hull_meV_per_atom": 38, "magnetic_order": "none"}, "notes_on_the_results": {"notes": ["Without the coupling, neither edge is a threefold level that lies clear of the other bands, so no split-off energy is given."]}, "run_times": {"this_property": ["r²SCAN+SOC single point with band energies (13 atoms, 48 k-points, with a search for the band edges over many further k-points): 94 s on 16 vCPUs (Intel Xeon)."]}}